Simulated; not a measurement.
{"formula": "Ba2CuTi2F14", "space_group": "C2/c", "property": "effective masses", "method": {"name": "r²SCAN without spin–orbit coupling or phonons, as the bare bands' conductivity masses, averaged over each edge's carriers at 300 K", "program": "The DFT code and BoltzTraP2 26.3.1"}, "notes": ["A carrier's mass is the harmonic mean over directions.", "The distance to the next band is the least at one k-point, among the states within 0.1 eV of the edge.", "A density-of-states mass is that of one band with both spins which would hold as many carriers.", "The moments are held in their order, which a real crystal may have lost at 300 K. Another order, even of nearly the same energy, can halve or double a heavy mass.", "Values are capped at 50 mₑ. A heavier mass is only rough, and the interpolation's noise can make it far too light.", "Coordinates of k are in the reciprocal axes of the conventional cell.", "The remaining notes are on the crystal's structure and ground state.", "r²SCAN can choose the wrong magnetic order, or give one to a crystal that really has none."], "caution": "Some of these results are doubtful; see the notes after them.", "values": {"electron_mass_mₑ": "over 50", "electron_masses_by_direction_mₑ": {"at 2° from a": "over 50", "along b": "over 50", "at 2° from the normal to the ab plane": "over 50"}, "electron_density_of_states_mass_mₑ": 17, "effective_density_of_conduction_states_at_300_K_per_cm3": 1.8e+21, "conduction_bottom_at": "zone-boundary point k = (0.5, 0.5, 0)", "distance_to_the_next_conduction_band_of_its_spin_eV": 0.0, "distance_to_the_conduction_bottom_of_the_other_spin_eV": 0.75, "hole_mass_mₑ": "over 50", "hole_masses_by_direction_mₑ": {"along b": "over 50", "at 6° from a": "over 50", "at 6° from the normal to the ab plane": "over 50"}, "hole_density_of_states_mass_mₑ": 19, "effective_density_of_valence_states_at_300_K_per_cm3": 2.2e+21, "valence_top_at": "zone-boundary point k = (0.5, 0.5, 0)", "distance_to_the_next_valence_band_of_its_spin_eV": 0.0, "distance_to_the_valence_top_of_the_other_spin_eV": 0.59}, "structure": {"cell": {"a": 14.076, "b": 5.208, "c": 15.051, "beta": 92.45}, "sites": [["Ba", "8f", 0.1836, 0.4498, 0.1166], ["Cu", "4a", 0, 0, 0], ["Ti", "8f", 0.1189, 0.4868, 0.3706], ["F", "8f", -0.0041, 0.4464, 0.8395], ["F", "8f", 0.0693, 0.0592, 0.1031], ["F", "8f", 0.0772, 0.3215, 0.4771], ["F", "8f", 0.1372, 0.1983, 0.306], ["F", "8f", 0.1302, 0.2076, 0.941], ["F", "8f", 0.178, 0.3284, 0.7816], ["F", "8f", 0.2424, 0.4292, 0.4264]], "relaxed_in": "r²SCAN", "starting_structure": "a calculated one from the Materials Project"}, "ground_state": {"method": "r²SCAN", "program": "dft", "energy_above_hull_meV_per_atom": 55, "magnetic_order": "ferromagnetic", "kind_of_order_is_decided_in_this_method": false}, "notes_on_the_results": {"notes": ["Electrons, whose edge lies at the zone-boundary point k = (0.5, 0.5, 0): 140 mₑ at 2° from a, 210 along b and 410 at 2° from the normal to the ab plane, with a harmonic mean of 210. Their density-of-states mass, that of one band with both spins which would hold as many carriers as all their valleys do, is 17.4 mₑ. At the edge's own wavevector, the next band of its spin lies 0.03 eV higher. Among the states within 0.1 eV of the edge, that vertical distance falls to zero. The other spin's edge lies about 0.75 eV higher.", "Holes, whose edge lies at the zone-boundary point k = (0.5, 0.5, 0): 100 mₑ along b, 3300 at 6° from a and 7200 at 6° from the normal to the ab plane, with a harmonic mean of 290. Their density-of-states mass, that of one band with both spins which would hold as many carriers as all their valleys do, is 19.5 mₑ. Two bands of one spin meet at the edge, to within 5 meV. The other spin's edge lies about 0.59 eV lower.", "The gap of these bands, 1.96 eV, is well under HSE06's, 5.08, but HSE06 can overstate the gaps of such compounds, so either may be the nearer.", "The remaining notes are on the crystal's structure and ground state.", "The magnetic order is undecided, since the lowest states are too close to rank with confidence.", "Without a U, the gap in r²SCAN of a compound with moments on an open d shell can be several times too narrow."], "on_the_method": {"known_error": "We have no test on magnets or on bands as narrow as its electrons' and holes', whose masses depend strongly on the functional, and whose real carriers often hop as small polarons."}}, "run_times": {"this_property": ["r²SCAN single point with band energies, 6 runs (38 atoms, 80 k-points, spin-polarised): from 52 s (bands at 20 k-points) to 3.5 min (bands at 160 k-points) on 16 vCPUs (AMD EPYC), summing to 11 min.", "BoltzTraP2, band interpolation and Boltzmann transport (38 atoms, 6 bands, 34 irreducible k-points): 3 s on 4 vCPUs (AMD EPYC).", "Together these used 3.0 vCPU-hours."]}}